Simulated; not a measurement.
{"formula": "MgZnAl6", "space_group": "Amm2", "property": "plasma frequency and Fermi velocity", "method": {"name": "r²SCAN", "program": "The DFT code and BoltzTraP2 26.3.1", "known_error": "In our tests on 28 metals, its plasma frequencies missed the measured ones by 13% in the median and were mostly too high, most of all in the magnets Fe and FeSn, at 1.7 and 2.6 times the measured."}, "notes": ["BoltzTraP2 interpolated the bands from 12535 irreducible k-points. The sums over the Fermi surface are at 300 K, without spin–orbit coupling. The plasma frequency is Drude's, unscreened. All electrons are taken to have one mean free path λ, which isn't calculated. Correlations that make electrons heavier are left out."], "values": {"plasma_frequency_eV": 9.92, "rms_fermi_velocity_1e5_m_per_s": 13.1, "resistivity_times_mean_free_path_1e-16_ohm_m2": 6.84, "lowest_plasma_frequency_eV": 9.66, "highest_plasma_frequency_eV": 10.24, "resistivity_times_mean_free_path_along_best_axis_1e-16_ohm_m2": 6.44, "resistivity_times_mean_free_path_along_worst_axis_1e-16_ohm_m2": 7.17}, "structure": {"cell": {"a": 3.996, "b": 8.161, "c": 8.08}, "sites": [["Mg", "2a", 0, 0, 0], ["Zn", "2b", 0.5, 0, 0.2478], ["Al", "2a", 0, 0, 0.49], ["Al", "2b", 0.5, 0, 0.7402], ["Al", "4d", 0, 0.2476, 0.745], ["Al", "4e", 0.5, 0.2441, 0.4936]], "relaxed_in": "r²SCAN", "starting_structure": "a calculated one from the Alexandria database"}, "ground_state": {"method": "r²SCAN", "program": "dft", "energy_above_hull_meV_per_atom": 57, "magnetic_order": "none"}, "notes_on_the_results": {"notes": ["The plasma frequency is 10.24 eV along a, 9.85 along c and 9.66 along b, with a root mean square of 9.92. On their own k-mesh, these sums have 0.36 states per eV and atom at the Fermi level.", "The resistivity times λ is 6.44 × 10⁻¹⁶ Ω m² along a, 6.95 along c and 7.17 along b, with a harmonic mean of 6.84."]}, "run_times": {"this_property": ["r²SCAN single point with band energies (8 atoms, 350 k-points, bands at 97 k-points): 13 s on 4 vCPUs (AMD EPYC).", "r²SCAN single point with band energies, 18 runs (8 atoms, 350 k-points): from 6 s (bands at 320 k-points) to 22 s (bands at 1,791 k-points) on 16 vCPUs (AMD EPYC), summing to 4.6 min.", "BoltzTraP2, band interpolation and Boltzmann transport, 4 runs (8 atoms, 8 bands): from 14 s (97 irreducible k-points) to 26 s (1,727 irreducible k-points) on 4 vCPUs (AMD EPYC), summing to 69 s.", "BoltzTraP2, band interpolation and Boltzmann transport, 2 runs (8 atoms, 8 bands): 71 s (4,513 irreducible k-points) and 9.3 min (12,535 irreducible k-points) on 32 vCPUs (AMD EPYC).", "Together these used 6.9 vCPU-hours."]}}